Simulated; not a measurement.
{"formula": "BaRu2B2", "space_group": "I4/mmm", "property": "electric field gradients and quadrupole couplings", "method": {"name": "r²SCAN", "program": "dft", "known_error": "In our tests on 74 crystals, 83 quadrupole couplings of various elements lay typically 10% from the measured ones, and within 25% four times in five, though small ones can be far off."}, "notes": ["The gradients are for atoms at rest. Vzz is the tensor's principal value of largest size. A coupling is the size of eQVzz/h, for the isotope's tabulated quadrupole moment Q (Stone, IAEA, INDC(NDS)-0833, 2021)."], "caution": "Some of these results are doubtful; see the notes after them.", "values": {"sites": {"Ba": {"Vzz_1e21_V_per_m2": -28.2, "asymmetry": 0.0, "isotope": "137Ba", "quadrupole_coupling_size_MHz": 161, "highest_NQR_line_MHz": 80.4}, "Ru": {"Vzz_1e21_V_per_m2": 16.7, "asymmetry": 0.0, "isotope": "101Ru", "quadrupole_coupling_size_MHz": 186, "highest_NQR_line_MHz": 55.8}, "B": {"Vzz_1e21_V_per_m2": 1.72, "asymmetry": 0.0, "Vzz_axis": "along c", "isotope": "11B", "quadrupole_coupling_size_MHz": 1.69, "highest_NQR_line_MHz": 0.843}}}, "structure": {"cell": {"a": 4.039, "c": 11.083}, "sites": [["Ba", "2a", 0, 0, 0], ["Ru", "4d", 0, 0.5, 0.25], ["B", "4e", 0, 0, 0.3001]], "relaxed_in": "r²SCAN", "starting_structure": "a calculated one, made by putting other elements into a structure from the Materials Project or the Crystallography Open Database and relaxing it with the learned potential PET-OMat"}, "ground_state": {"method": "r²SCAN", "program": "dft", "energy_above_hull_meV_per_atom": 0, "magnetic_order": "none"}, "notes_on_the_results": {"notes": ["By Löwdin's projections, B's p orbital along the axis of Vzz holds 0.68 electrons, and the two across it 0.86 each on average. These counts move charge from anions to cations, so they compare only between sites with like neighbours, and to about 0.03 electron. In our tests an imbalance of under 0.2 electron followed the gradient poorly.", "At Ba and Ru, a coarser mesh of k-points may change the gradient by up to a quarter, or by 0.04 × 10²¹ V/m² where it is small."]}, "run_times": {"this_property": ["r²SCAN single point with electric field gradients, 2 runs (5 atoms): 15 s (2,048 k-points) and 19 s (4,608 k-points) on 4 vCPUs (AMD EPYC).", "r²SCAN single point (5 atoms, 972 k-points): 10 s on 4 vCPUs (AMD EPYC).", "Together these used 2.9 vCPU-minutes."]}}